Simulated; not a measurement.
{"formula": "YSb", "space_group": "Fm-3m", "property": "the elastic constants, and the bulk, shear and Young's moduli, in HSE06", "method": {"name": "small strains in HSE06, starting from the crystal as relaxed in HSE06", "program": "dft", "run_in": "HSE06", "as_run": ["The DFT code strained the relaxed crystal in HSE06. Its stresses are corrected for a coarse k-mesh by runs of r²SCAN. r²SCAN has next to no gap there, so that correction is rough."], "in_general": "The crystal is relaxed in HSE06, with D3 dispersion if its ground state is in HSE06+D3 or has layers, chains or molecules, and strained slightly along each independent direction, in its magnetic order. Each cell's atoms are relaxed on a coarse k-mesh, and r²SCAN's change of stress on a fine one corrects for that, except in magnetic, correlated or nearly gapless insulators. The moduli are Hill's means at 0 K. The DFT code relaxes the crystal and each strained cell's atoms, and gives the stresses. Our own scripts combine them and fit the constants."}, "caution": "Some of these results are doubtful; see the notes after them.", "structure": {"cell": {"a": 6.192}, "sites": [["Y", "4a", 0, 0, 0], ["Sb", "4b", 0.5, 0.5, 0.5]], "relaxed_in": "HSE06", "starting_structure": "a measured one from the Crystallography Open Database"}, "values": {"bulk_modulus_in_HSE06_in_GPa": 64, "shear_modulus_in_HSE06_in_GPa": 40, "Young's_modulus_in_HSE06_in_GPa": 100}, "notes_on_the_results": {"notes": ["The DFT code strained the relaxed crystal in HSE06. Its stresses are corrected for a coarse k-mesh by runs of r²SCAN. r²SCAN has next to no gap there, so that correction is rough.", "Elastic constants in GPa (atoms relaxed under strains of about 2%): C₁₁ = 153, C₁₂ = 19.1, C₄₄ = 28.1.", "A polycrystal, by Hill's mean: bulk modulus 63.9 GPa, shear modulus 40.2 GPa, Young's modulus 99.7 GPa, Poisson's ratio 0.24.", "With 1,000 k-points on the coarse mesh in place of 729, the bulk and shear moduli are 63.9 and 40.2 GPa, and single strains' stiffnesses move by up to 1%.", "Held at the hybrid's lattice and not its own, and with its atoms relaxed, r²SCAN gives a bulk modulus of 66.2 GPa and a shear modulus of 41.0 GPa."], "on_the_method": {"caveats": ["With 1,000 k-points on the coarse mesh in place of 729, the bulk and shear moduli are 63.9 and 40.2 GPa, and single strains' stiffnesses move by up to 1%."]}}, "run_times": {"this_calculation": ["r²SCAN relaxation in a fixed cell for the elastic constants (2 atoms, 19×19×19 k-mesh, 1 step): 6 s on 4 vCPUs (AMD EPYC).", "r²SCAN relaxation in a fixed cell for the elastic constants, 2 runs (2 atoms, 19×19×19 k-mesh, 1 step): 7 to 9 s each on 16 vCPUs (AMD EPYC).", "HSE06 relaxation in a fixed cell for the elastic constants, 2 runs (2 atoms, 9×9×9 k-mesh, 1 step): 37 to 41 s each on 16 vCPUs (Intel Xeon).", "r²SCAN single point for the elastic constants, 6 runs (2 atoms): from 2 s (10×10×10 k-mesh) to 26 s (19×19×19 k-mesh) on 4 vCPUs, summing to 54 s.", "HSE06 single point for the elastic constants, 2 runs (2 atoms, 10×10×10 k-mesh): 47 to 76 s each on 16 vCPUs.", "Together these used 62 vCPU-minutes."]}}